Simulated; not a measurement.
{"series": "Knocking atoms off bare Cu(111), then modified (added O: 6 in the cell, or 9.1 per nm²), along the normal", "what_changes": "the kicked atoms", "about": "These values are gathered from the members' own records, and the series may have further members that aren't given here. A pair of members is compared in the methods that have both. The methods disagree on it if two put it in opposite orders, each by more than any stated margin, and it's otherwise too close to tell if one is within that margin. Signs are counted likewise. A percentage is null where the mean size is within the margin. Agreement between methods doesn't show that they're right.", "quantities": [{"quantity": "the least kick that takes it off, in eV", "methods_and_checks": ["Molecular dynamics in r²SCAN in VASP, on few k-points, with each threshold found to within 3%. Where surfaces are compared, each has one site, chosen for its few bonds to the host, and beside a foreign atom if any is. It needn't be the easiest site. A group's atoms all get the same velocity, and the threshold for a recoil of just one of them could be quite different. A sample was searched again in other functionals. Three thresholds in r²SCAN were checked against electron-beam damage. A threshold's largest part is the energy to free an atom, which was checked by 24 elements' cohesive energies, without zero-point or spin–orbit terms. In r²SCAN those are a mean of 0.36 eV (6%) off, and the differences between elements 0.51 eV (25%), of which 94% have the right sign. The three thresholds meet the marks that were set beforehand, but those differences miss theirs, of 20%, so a comparison between elemental solids is rough."], "members": [{"member": "Cu from atom 49, with 8 bonds to Cu and O", "note": "Its own record lists doubts.", "r²SCAN": 7.61}, {"member": "CuO from atom 49, with 9 bonds to Cu and O", "note": "Its own record lists doubts.", "r²SCAN": 10.6}, {"member": "CuO₂ from atom 49, with 10 bonds to Cu", "note": "CuO leaves. Its own record lists doubts.", "r²SCAN": 12.5}, {"member": "O from atom 63, with 3 bonds to Cu", "r²SCAN": 6.74}, {"member": "O from atom 64, with 4 bonds to Cu", "r²SCAN": 7.12}]}, {"quantity": "the frozen removal energy, in eV", "methods_and_checks": ["In VASP, on few k-points. The energy to take the kicked atoms far away with every atom frozen, theirs and the slab's, as single points on the r²SCAN structure. The slab and the free atoms are each neutral, and each the lowest that a few starting spins led to. The other methods start from r²SCAN's electronic states, and only rVV10 has long-range dispersion. Nothing relaxes, so it's more than a desorption energy. It can't be measured."], "members": [{"member": "Cu from atom 49, with 8 bonds to Cu and O", "note": "Its own record lists doubts.", "r²SCAN": 5.61, "r²SCAN+rVV10": 5.83, "PBEsol": 5.63, "RPBE": 4.17}, {"member": "CuO from atom 49, with 9 bonds to Cu and O", "note": "Its own record lists doubts.", "r²SCAN": 7.71, "r²SCAN+rVV10": 8.0, "PBEsol": 7.81, "RPBE": 5.89}, {"member": "CuO₂ from atom 49, with 10 bonds to Cu", "note": "Its own record lists doubts.", "r²SCAN": 10.03, "r²SCAN+rVV10": 10.37, "PBEsol": 10.37, "RPBE": 8.06}, {"member": "O from atom 63, with 3 bonds to Cu", "r²SCAN": 6.37, "r²SCAN+rVV10": 6.45, "PBEsol": 6.87, "RPBE": 5.68}, {"member": "O from atom 64, with 4 bonds to Cu", "r²SCAN": 5.97, "r²SCAN+rVV10": 6.08, "PBEsol": 6.43, "RPBE": 5.21}], "agreement": {"margin": 0.1, "all methods": {"on_each_member's_sign": {"agree": 5, "disagree": 0}, "on_each_pair's_order": {"agree": 10, "disagree": 0}}, "r²SCAN+rVV10 against r²SCAN": {"on_each_member's_sign": {"agree": 5, "disagree": 0}, "on_each_pair's_order": {"agree": 10, "disagree": 0}, "mean_difference": 0.208, "mean_absolute_difference_as_percent_of_the_mean_size": 2.9, "mean_absolute_difference_in_changes_between_members_as_percent_of_their_mean_size": 6.6}, "PBEsol against r²SCAN": {"on_each_member's_sign": {"agree": 5, "disagree": 0}, "on_each_pair's_order": {"agree": 10, "disagree": 0}, "mean_difference": 0.284, "mean_absolute_difference_as_percent_of_the_mean_size": 4.0, "mean_absolute_difference_in_changes_between_members_as_percent_of_their_mean_size": 12.5}, "RPBE against r²SCAN": {"on_each_member's_sign": {"agree": 5, "disagree": 0}, "on_each_pair's_order": {"agree": 10, "disagree": 0}, "mean_difference": -1.34, "mean_absolute_difference_as_percent_of_the_mean_size": 18.7, "mean_absolute_difference_in_changes_between_members_as_percent_of_their_mean_size": 34.2}}}]}